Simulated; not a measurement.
{"formula": "C15H18N2O2", "space_group": "P1", "property": "Bader charges", "method": {"name": "r²SCAN+rVV10, with Bader's analysis of the density", "program": "our DFT code", "known_error": "In our tests on over 100 crystals, our DFT code's and VASP's mean charges of an element differed by 0.01 e in the median, and by about 0.3 e at most, in perchlorates, where our DFT code's match a calculation with all the electrons."}, "notes": ["Sites are numbered by element in the order of the structure's list, and are given only where an element's atoms differ by 0.05 e or more.", "A Bader charge is not an oxidation state: in a salt it's usually smaller, and in an alloy it also counts how the atoms share the space.", "Our own script averages the atoms' charges, and gives any maximum of the density on a bond between two like atoms of a non-metal or metalloid to those atoms.", "The remaining notes are on the crystal's structure and ground state.", "In a crystal of molecules, the gap in r²SCAN+rVV10 was typically 35 to 45% narrower than by G₀W₀ in our tests."], "values": {"mean_charges_e": {"C": 0.24, "H": 0.08, "O": -1.25, "N": -1.34}, "charges_of_unlike_sites_e": {"C1": 0.38, "C2": 0.02, "C3": 0.37, "C4": 1.51, "C5": -0.01, "C6": -0.05, "C7": -0.05, "C8": -0.01, "C9": 1.51, "C10": 0.01, "C11": 0.36, "C12": 0.01, "C13": 0.39, "C14": -0.04, "C15": -0.03, "C16": -0.02, "C17": 0.07, "C18": 1.55, "C19": -0.03, "C20": -0.04, "C21": -0.03, "C22": -0.02, "C23": -0.04, "C24": -0.02, "C25": -0.01, "C26": 0.08, "C27": 1.55, "C28": -0.02, "C29": -0.04, "C30": 0.02, "H1": 0.06, "H2": 0.05, "H3": 0.02, "H4": 0.02, "H5": 0.01, "H6": 0.05, "H7": 0.0, "H8": 0.51, "H9": 0.0, "H10": 0.09, "H11": 0.04, "H12": 0.05, "H13": -0.01, "H14": 0.1, "H15": 0.0, "H16": 0.01, "H17": 0.04, "H18": 0.05, "H19": 0.51, "H20": -0.01, "H21": 0.0, "H22": 0.05, "H23": 0.01, "H24": -0.02, "H25": 0.05, "H26": 0.05, "H27": 0.5, "H28": 0.0, "H29": 0.03, "H30": 0.1, "H31": 0.06, "H32": -0.01, "H33": -0.01, "H34": 0.52, "H35": 0.02, "H36": 0.04, "N1": -1.37, "N2": -1.37, "N3": -1.33, "N4": -1.31}, "mean_basin_volumes_Å3": {"C": 9.3, "H": 6.2, "O": 16.6, "N": 13.2}}, "structure": {"cell": {"a": 6.179, "b": 9.42, "c": 11.984, "alpha": 71.82, "beta": 76.97, "gamma": 79.6}, "sites": [["C", "1a", 0, 0, 0], ["C", "1a", -0.0063, 0.6775, 0.3374], ["C", "1a", -0.0002, 0.7884, 0.2339], ["C", "1a", 0.0609, 0.1346, 0.2952], ["C", "1a", 0.0821, 0.5593, 0.9933], ["C", "1a", 0.1277, 0.6347, 0.8706], ["C", "1a", 0.1581, 0.5543, 0.5183], ["C", "1a", 0.1799, 0.5894, 0.3938], ["C", "1a", 0.2065, 0.9532, 0.0569], ["C", "1a", 0.221, 0.0884, 0.4769], ["C", "1a", 0.2528, 0.3341, 0.1424], ["C", "1a", 0.2603, 0.4595, 0.0487], ["C", "1a", 0.2679, 0.0735, 0.3492], ["C", "1a", 0.3306, 0.4698, 0.5757], ["C", "1a", 0.3765, 0.5317, 0.3295], ["C", "1a", 0.3471, 0.0423, 0.6692], ["C", "1a", 0.4168, 0.024, 0.5437], ["C", "1a", 0.468, 0.2648, 0.1833], ["C", "1a", 0.4976, 0.8596, 0.5481], ["C", "1a", 0.5257, 0.4144, 0.5105], ["C", "1a", 0.546, 0.4438, 0.3877], ["C", "1a", 0.7032, 0.6849, 0.0003], ["C", "1a", 0.7468, 0.7519, 0.8779], ["C", "1a", 0.7565, 0.1619, 0.784], ["C", "1a", 0.7739, 0.4023, 0.8264], ["C", "1a", 0.7748, 0.2329, 0.8789], ["C", "1a", 0.7859, 0.8559, 0.1917], ["C", "1a", 0.8681, 0.5893, 0.0577], ["C", "1a", 0.9609, 0.728, 0.8132], ["C", "1a", 0.984, 0.1687, 0.9344], ["H", "1a", 0.0252, 0.9362, 0.9341], ["H", "1a", 0.0046, 0.596, 0.5691], ["H", "1a", 0.1341, 0.187, 0.8655], ["H", "1a", 0.0743, 0.0304, 0.5255], ["H", "1a", 0.1765, 0.208, 0.4729], ["H", "1a", 0.2951, 0.6167, 0.8205], ["H", "1a", 0.2135, 0.9737, 0.7211], ["H", "1a", 0.3378, 0.8251, 0.2008], ["H", "1a", 0.2865, 0.1594, 0.6666], ["H", "1a", 0.2984, 0.9537, 0.3541], ["H", "1a", 0.312, 0.4459, 0.6718], ["H", "1a", 0.3937, 0.5525, 0.2339], ["H", "1a", 0.3608, 0.7898, 0.5888], ["H", "1a", 0.4294, 0.4861, 0.0093], ["H", "1a", 0.4876, 0.0083, 0.7165], ["H", "1a", 0.5563, 0.0901, 0.4974], ["H", "1a", 0.5657, 0.8441, 0.4598], ["H", "1a", 0.5391, 0.7077, 0.0514], ["H", "1a", 0.6148, 0.1033, 0.3039], ["H", "1a", 0.6294, 0.8158, 0.6018], ["H", "1a", 0.597, 0.2043, 0.7538], ["H", "1a", 0.6146, 0.8235, 0.834], ["H", "1a", 0.6268, 0.2138, 0.9494], ["H", "1a", 0.6274, 0.4525, 0.7844], ["H", "1a", 0.6597, 0.3469, 0.5553], ["H", "1a", 0.6948, 0.3969, 0.3372], ["H", "1a", 0.6496, -0.0078, 0.0554], ["H", "1a", 0.7631, 0.0397, 0.8174], ["H", "1a", 0.7732, 0.4555, 0.8951], ["H", "1a", 0.8261, 0.6554, 0.3847], ["H", "1a", 0.8318, 0.54, 0.1534], ["H", "1a", 0.8914, 0.1892, 0.7068], ["H", "1a", 0.9226, 0.4284, 0.7577], ["H", "1a", 0.915, 0.2945, 0.1702], ["H", "1a", 0.9899, 0.2298, 0.9974], ["H", "1a", 0.9972, 0.7821, 0.7179], ["O", "1a", 0.3819, 0.0064, 0.004], ["O", "1a", 0.6043, 0.8155, 0.2519], ["O", "1a", 0.644, 0.3206, 0.1317], ["O", "1a", 0.8922, 0.0699, 0.3386], ["N", "1a", 0.0636, 0.262, 0.2025], ["N", "1a", 0.1935, 0.8496, 0.1653], ["N", "1a", 0.4631, 0.1432, 0.2775], ["N", "1a", 0.7978, 0.9618, 0.0864]], "relaxed_in": "r²SCAN+rVV10", "starting_structure": "a measured one from the Crystallography Open Database"}, "ground_state": {"method": "r²SCAN+rVV10", "program": "our DFT code", "energy_above_hull_meV_per_atom": 137, "magnetic_order": "none"}, "notes_on_the_results": {"notes": ["The basins leave out 3% of the cell, where the density is under 0.001 electrons per bohr³.", "The remaining notes are on the crystal's structure and ground state.", "Its volume ends 8% smaller than in the measured structure from which it began. The calculation leaves out thermal and zero-point expansion."]}, "run_times": {"this_property": ["Our DFT code, r²SCAN+rVV10 single point with Bader charges (74 atoms, 72 k-points): 64 s on 16 vCPUs (AMD EPYC)."]}}